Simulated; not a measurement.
{"property": "adsorption energy", "adsorbate": "NMe3", "adsorbate_name": "trimethylamine", "adsorbate_formula": "C3H9N", "surface": "Ru(0001), with a full layer of H in fcc hollows", "series": ["Adsorption of ammonia and the methylamines on Ru(0001), with a full layer of H in fcc hollows, changing the number of methyl groups", "Adsorption of NMe3 on Ru(0001), changing how the surface is ended"], "definition": "The energy of the slab with one adsorbate, less those of the relaxed clean slab and the free adsorbate, so that a negative one means binding. It has no zero-point, thermal or spin–orbit term.", "method": "Plane-wave PAW DFT, with a dipole correction and Gaussian smearing of 0.2 eV, extrapolated to none. r²SCAN+rVV10 relaxed the slabs at a cutoff of 570 eV with a shifted 2×2 mesh, and their energies are single points with a shifted 3×3 mesh. rev-vdW-DF2 and vdW-DF2 each relaxed the lowest structure and its references again, with no search of its own (so a looser form may be lower in it) and with the slab scaled to its own lattice, at 510 eV (570 for vdW-DF2). The free adsorbate is in a box, at Γ with 0.01 eV of smearing, relaxed from a conformer that the learned potential OrbMol chose. The DFT code's cutoffs are the middle of a smooth edge, and its single points have its search for lower electronic states. The slab's runs have no spin.", "slab": "The slab was cut from the bulk crystal, with 4 atomic layers. The lowest 2 are held at the bulk's places. Its cell has 64 Ru and 16 H, and one adsorbate on one side, which is 0.99 per nm².", "search": "The learned potential PET-MAD with D3 and another learned potential proposed poses from 240 starts and 48 further moves. DFT took a few steps in 10 trials, and went on to relax 3. The search was for the whole molecule, and didn't look for its reactions, whose products may lie much lower. Starts were put in contact, so a barrier may lie between the gas and a structure here.", "known_errors": "This sort of face wasn't checked against measurements. On others r²SCAN+rVV10 mostly bound small adsorbates too strongly, with mean errors of 23% for atoms, radicals and CO on bare metals, 31% for other molecules there and 41% on bare conducting compounds. Against the RPA on its own structures, on Cu, Ru, Mo and TiN, r²SCAN+rVV10 bound molecules more strongly by 0.42 eV on average (44%, in 38 cases), and atoms and radicals by 0.45 eV (12%, in 17). rev-vdW-DF2 did so by 21% and 13%. In 70 random cases, two searches that were at least as thorough as this one differed by over 0.05 eV in five (by up to 1.2 eV, or about 50%), and in a sixth only one of them found a minimum with the molecule whole. So a lower structure is missed in a few per cent or more. In 25 cases, 1.3 to 2 times the area moved the energy by 0.02 eV on average (1%), and 0.19 at most. On ten metallic faces two more held layers moved CO's and O's energies by 0.06 eV on average (2%), and by 0.13 at most.", "adsorption_energy_eV": {"r²SCAN+rVV10": -0.7, "rev-vdW-DF2": -0.61, "vdW-DF2": -0.53}, "agreement": "The 3 functionals agree on the sign. They span 0.17 eV, or 24% of r²SCAN+rVV10's value.", "log10_of_the_desorption_rate_per_s": {"about": "Only an estimate, which takes the binding energy for the barrier. Its prefactor of 1e16 per second is assumed, and could be off by two or three powers of ten. Each 0.1 eV of error in the energy is about another, and r²SCAN+rVV10 mostly binds too strongly, so the true rate is probably higher, and may lie outside the range. A reaction may come first.", "150 °C": {"r²SCAN+rVV10": 8, "range_over_the_functionals": [8, 10]}, "300 °C": {"r²SCAN+rVV10": 10, "range_over_the_functionals": [10, 11]}}, "in_r²SCAN+rVV10": {"geometry": {"about": "A bond here is a distance within 0.4 Å of the sum of two covalent radii, or 0.3 Å with H.", "binding": "No atom of it is within bonding distance of the surface, and it has no ordinary hydrogen bond.", "pair_that_comes_nearest_to_a_bond_ang": {"adsorbate N to surface Ru": 3.02}, "height_of_its_lowest_N_over_the_outermost_Ru_ang": 3.07, "largest_move_in_the_slab_but_for_H_ang": {"Ru": 0.05}, "shortest_distance_to_its_periodic_images_ang": 6.62}, "parts_of_the_energy_eV": {"straining_the_slab": 0.04, "straining_the_adsorbate": 0.01, "joining_the_two_in_those_shapes": -0.75}, "rVV10's_term_within_the_whole_eV": -0.42, "bader_charges_e": {"net_on_the_adsorbate's_atoms": 0.09}, "dipole_of_the_free_adsorbate_debye": 0.49, "work_function_clean_and_covered_eV": [5.08, 4.29], "d_band_centre_of_the_clean_site_from_the_fermi_level_eV": {"Ru": -1.82}, "other_relaxed_structures": [{"binding": "No atom of it is within bonding distance of the surface, and it has no ordinary hydrogen bond.", "energy_from_the_same_zero_eV": -0.65}, {"binding": "It has become C3H10N (with H from the slab, with no bond to the surface). Within the slab 3 Ru–H bonds opened.", "energy_from_the_same_zero_eV": -0.71}], "structure": {"about": "In Å, from the slab's nearest atom, with z along the outward normal.", "cell_ang": [[10.788, 0.0, 0.0], [-5.394, 9.343, 0.0], [0.0, 0.0, 28.0]], "adsorbate": ["C 1.38 -0.57 2.51", "N 1.41 0.82 2.06", "C 0.23 1.53 2.51", "C 2.62 1.48 2.51", "H 0.48 -1.06 2.13", "H 2.25 -1.10 2.13", "H 1.37 -0.63 3.61", "H 0.24 2.55 2.13", "H 0.17 1.56 3.61", "H -0.67 1.04 2.13", "H 3.50 0.95 2.13", "H 2.67 1.51 3.61", "H 2.64 2.50 2.13"], "nearest_atoms_of_the_slab": ["H 0.00 0.00 0.00", "H 2.82 0.00 0.00", "H 1.41 2.44 0.00", "H 4.10 2.37 0.01", "H -1.28 2.37 0.01", "H 1.41 -2.29 0.01", "H -1.29 -2.31 0.02", "Ru 1.41 0.82 -0.97", "H 0.06 4.71 0.02", "H 5.46 0.04 0.02", "H 2.76 4.71 0.02", "H -2.64 0.04 0.02", "H 4.11 -2.31 0.02", "Ru 0.06 -1.52 -1.02", "Ru 0.06 3.16 -1.02", "Ru 4.11 0.81 -1.02", "Ru 2.76 3.16 -1.02", "Ru -1.29 0.81 -1.02", "Ru 2.76 -1.52 -1.02"]}}, "as_the_other_functionals_relaxed_it": {"rev-vdW-DF2": {"lattice_longer_by_percent": 0.5, "distance_from_its_N_to_Ru_ang": 3.11}, "vdW-DF2": {"lattice_longer_by_percent": 3.6, "distance_from_its_N_to_Ru_ang": 3.32}}, "orbital_levels_from_the_vacuum_eV": {"about": "An empty level within 1.2 eV of the vacuum is left out.", "r²SCAN+rVV10": {"free_adsorbate": {"highest_filled": -5.11}}}, "runs_below": "They are those on the slab with its adsorbate, and any that ran out of memory. The references' had like inputs, and are left out with their warnings. The first steps were stopped after six on purpose, which the DFT code can call a failure.", "run_times": ["relaxations with a learned potential, and not DFT (93 atoms): 20 s on one shared H100.", "search for poses with the learned potential PET-MAD-S 1.6.0 and D3 (93 atoms): 702 s on 16 vCPUs (Intel Xeon).", "r²SCAN+rVV10 first steps from several poses in the DFT code, 3 runs (93 atoms): 616 to 2,805 s each on 8 vCPUs (AMD EPYC, Intel Xeon).", "r²SCAN+rVV10 relaxation (93 atoms): 111 s on 8 vCPUs (Intel Xeon).", "r²SCAN+rVV10 single point, 3 runs (93 atoms): 497 to 1,042 s each on 8 vCPUs (AMD EPYC, Intel Xeon).", "rev-vdW-DF2 relaxation (93 atoms): 387 s on 8 vCPUs (AMD EPYC).", "rev-vdW-DF2 single point (93 atoms): 104 s on 8 vCPUs (AMD EPYC).", "vdW-DF2 relaxation (93 atoms): 1,490 s on 8 vCPUs (Intel Xeon).", "vdW-DF2 single point (93 atoms): 273 s on 8 vCPUs (Intel Xeon)."]}